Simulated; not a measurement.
{"step": "CH3CCCCH3* → CH3CCCCH2* + H*", "face": "CoSi₂(110)", "about": "Part of a network of reactions for the thermal atomic layer deposition of CoSi2 on itself. The slab was cut from the crystal at rev-vdW-DF2's lattice (a = 5.349 Å), and is 7.6 Å thick, with its lowest 60% of atoms held and Co and Si outermost. In rev-vdW-DF2 its surface energy is 16% above that of the lowest face that was tried, (111), at chemical potentials midway between those of the film's equilibria with its two neighbouring solids. In rev-vdW-DF2's tests of this slab with Cl, CO and an adatom, a finer k-mesh than the energies' moved an energy of adsorption by up to 0.03 eV (1.8%), a wider cell (where the site was the same) by 0.02 eV (1.3%), and more held layers by 0.03 eV (1.8%), where the percentages are of those energies' mean size.", "method": "Plane-wave PAW DFT in our DFT code. rev-vdW-DF2 made the structures and vibrations, from starts that learned potentials proposed, and r²SCAN+rVV10, optB88-vdW and RPBE are single points on those structures. optB88-vdW is close kin to rev-vdW-DF2, so their agreement shows little, and RPBE has no dispersion, so it binds large fragments too weakly. A star marks what is adsorbed. Each fragment is alone in its cell on a clean face, where a film that grows is crowded and rough. Energies are electronic, with no zero-point energy unless they say so. The slab is Co30Si60, with its lowest 54 atoms held, in a cell of 1.21 nm² by 25 Å, with a dipole correction. Its k-mesh is 2×2 shifted for structures and 3×3 shifted for energies, which are extrapolated from a Gaussian smearing of 0.2 eV. Each energy had a search for lower electronic states. rev-vdW-DF2's also tested for a magnet, and the other methods have spin only where it found one. Wavenumbers are with the slab held still, so by the reduced mass the stretch of a bond to one of its atoms is too low, by up to about half where that atom is much the lighter. Reactants and products are each at their lowest found, and apart, from runs that aren't among those timed here. Atoms count as bonded within 1.22 times the sum of their covalent radii plus 0.1 Å, and hollows of different stacking aren't told apart.", "search": "The learned potential PET-MAD began 18 scans and 40 guesses with the bonds half made, and refined the lowest, which it also tried at 24 other places. Another learned potential climbed from 32 copies of the lowest tops. DFT tried 2 of the lowest paths, and a lower one may exist. Moves between sites and conformers are taken to be faster than the step. One calculator jumped between all these structures, which is the likely cause of any warning on its trajectory's energy.", "known_errors": ["Against 15 barriers of small molecules on Ru, Rh, Ir and NiAl, derived from measurements (three are those of functionals that match molecular beams, one of them RPBE), the mean absolute error was 0.41 eV (46% of the mean size) in rev-vdW-DF2, 0.50 (55%) in r²SCAN+rVV10, 0.35 (39%) in optB88-vdW and 0.16 (18%) in RPBE. On average rev-vdW-DF2 put the 7 from the gas 0.56 eV (77%) too low, the 5 splittings on the surface 0.29 eV (31%) too low and the 3 recombinations 0.28 eV (22%) too high. In rev-vdW-DF2, 29 differences between them of over 0.2 eV (0.87 on average) were 58% off, and 86% had the right sign. So rev-vdW-DF2 missed our pass mark (0.2 eV and 25%, with differences under 50% off and 85% right in sign). RPBE met it. Trends between faces are barely tested. No measured case had a halogen, a precursor or a large ligand, or was on Mo or a silicide.", "A random 162 steps were searched again on PET-MAD alone, about three times as hard and from another seed. In rev-vdW-DF2 its top was over 0.1 eV lower (about 14% of a typical barrier) in 24, and that much higher in 11. Only 10 of the lower ones were converged saddles that lead to the products, and those were at most 0.5 eV lower.", "As a test of the program alone, VASP made r²SCAN+rVV10 single points on the same structures for 1099 steps of smaller fragments without spin. Its barriers differed from our DFT code's by a mean 0.004 eV (0.6% of their mean size), and by at most 0.03."], "outcome": "The top is a saddle that was converged on DFT's forces, with a negative curvature along its mode. DFT relaxations from its two sides gave the structures before and after it. Those could stop at 0.05 eV/Å, so either may be a shelf and no true minimum.", "top_above_the_reactants_eV": {"rev-vdW-DF2": 0.54, "r²SCAN+rVV10": 0.38, "optB88-vdW": 0.65, "RPBE": 0.95, "range": "0.57 eV, 90% of their mean size (0.27 eV without RPBE)"}, "reaction_energy_eV": {"rev-vdW-DF2": 0.08, "r²SCAN+rVV10": -0.12, "optB88-vdW": 0.07, "RPBE": 0.29, "range": "0.41 eV, 293% of their mean size (0.20 eV without RPBE)", "signs": "differ"}, "rates": {"about": "By transition-state theory, at kT/h over the highest in free energy of the top and the two sides, with no tunnelling, diffusion or count of equivalent paths. Where two fragments meet, a constant is per site, and is to be multiplied by both coverages. The adsorbate's atoms vibrate harmonically on a rigid slab, with imaginary modes and those under 50 cm⁻¹ raised to that, which understates the entropy of what is loosely bound.", "°C": [200, 300, 400], "forward": {"rev-vdW-DF2_zero_point_change_to_the_top_eV": -0.13, "rev-vdW-DF2_prefactor_over_the_top_at_300_°C_per_s": "6.4e+11", "log10_rate_constant_per_s": {"rev-vdW-DF2": [7.4, 8.2, 8.7], "r²SCAN+rVV10": [9.2, 9.6, 10.0], "optB88-vdW": [6.2, 7.2, 7.9], "RPBE": [3.1, 4.6, 5.7], "range": [6.1, 5.0, 4.3], "range_without_RPBE": [3.0, 2.4, 2.1]}}, "backward": {"rev-vdW-DF2_zero_point_change_to_the_top_eV": -0.04, "rev-vdW-DF2_prefactor_over_the_top_at_300_°C_per_s": "5.1e+12", "log10_rate_constant_per_s": {"rev-vdW-DF2": [8.3, 9.1, 9.7], "r²SCAN+rVV10": [7.9, 8.8, 9.4], "optB88-vdW": [6.9, 8.0, 8.7], "RPBE": [6.1, 7.3, 8.1], "range": [2.2, 1.8, 1.6], "range_without_RPBE": [1.4, 1.1, 1.0]}}}, "in_rev-vdW-DF2": {"apart": {"CH3CCCCH3*": "C to 2 Si; C to 1 Co and 1 Si (×2)", "CH3CCCCH2*": "C to 1 Si (×2); C to 1 Co and 1 Si (×2)", "H*": "H to 1 Co and 1 Si"}, "along_the_path": {"before": {"eV_against_the_top_on_the_structures_mesh": -0.15, "parting_C8–H10_Å": 1.19, "bonded": "C to 1 Co and 1 Si (×2); C to 1 Si; C to 1 Co; H to 1 Co"}, "top": {"eV_against_the_top_on_the_structures_mesh": 0.0, "parting_C8–H10_Å": 1.56, "bonded": "C to 1 Co and 1 Si (×2); C to 1 Si; C to 1 Co; H to 1 Co"}, "after": {"eV_against_the_top_on_the_structures_mesh": -0.29, "parting_C8–H10_Å": 2.4, "bonded": "C to 1 Co and 1 Si (×2); C to 1 Si; C to 1 Co; H to 1 Co and 1 Si"}}, "at_the_top": {"bonds_to_the_slab_Å": {"C5–Si(s)": [1.89], "C5–Co(s)": [2.37], "C6–Si(s)": [1.91], "C7–Si(s)": [1.92], "C7–Co(s)": [2.05], "C8–Co(s)": [2.11], "H10–Co(s)": [1.54]}, "own_bonds_Å": {"C1–C5": 1.51, "C5–C6": 1.38, "C6–C7": 1.47, "C7–C8": 1.44}, "bader_charge_e": -2.09, "bader_charges_e": {"C1": -0.01, "C5": -0.72, "C6": -0.65, "C7": -0.73, "C8": -0.09}, "work_function_eV": {"clean": 5.09, "with_it": 4.42}, "d_band_centre_of_the_bonded_atoms_when_clean_eV": -1.17, "largest_move_of_a_slab_atom_Å": 0.31, "wavenumbers_cm-1": "815i 139 162 210 243 256 270 330 364 416 453 534 580 716 826 920 950 975 1063 1079 1099 1216 1338 1364 1402 1417 1436 1841 2679 2927 2986 2995 3068", "structure_Å": "C1 0.00 0.00 2.41; H2 0.79 0.73 2.08; H3 0.53 -0.64 3.14; H4 -0.78 0.58 2.93; C5 -0.58 -0.87 1.32; C6 -1.92 -1.16 1.15; C7 -3.14 -0.38 1.40; C8 -4.20 -0.92 2.21; H9 -3.92 -1.71 2.92; H10 -5.13 -1.90 1.43; H11 -4.96 -0.23 2.59; Co(s) 0.79 0.61 0.07; Si(s) 0.37 -1.75 -0.05; Si(s) -2.37 -2.59 -0.03; Co(s) -4.48 -1.32 0.16; Si(s) -3.60 0.99 0.13"}}, "run_times": ["a search for a fragment's poses with the learned potential PET-MAD (101 atoms): 761 s on 16 vCPUs (Intel Xeon).", "a search for a step's saddles with the learned potential PET-MAD (101 atoms): 1,794 s on 16 vCPUs (Intel Xeon).", "rev-vdW-DF2 search for a saddle and its ends in our DFT code, with the learned potential PET-MAD choosing the steps (101 atoms): 641 s on 16 vCPUs (AMD EPYC).", "rev-vdW-DF2 relaxation of a slab in our DFT code (90 atoms): 25 s on 16 vCPUs (AMD EPYC).", "rev-vdW-DF2 single point on a slab in our DFT code, with a search for lower electronic states, 3 runs (90 to 101 atoms): 59 to 535 s each on 16 vCPUs (AMD EPYC, Intel Xeon).", "r²SCAN+rVV10 single point on a slab in our DFT code, with a search for lower electronic states, 2 runs (90 to 101 atoms): 132 to 321 s each on 16 vCPUs (AMD EPYC, Intel Xeon).", "optB88-vdW single point on a slab in our DFT code, with a search for lower electronic states, 2 runs (90 to 101 atoms): 82 to 154 s each on 16 vCPUs (Intel Xeon).", "RPBE single point on a slab in our DFT code, with a search for lower electronic states, 2 runs (90 to 101 atoms): 38 to 57 s each on 16 vCPUs (AMD EPYC).", "searches for saddles and their ends with a learned potential, and not DFT (101 atoms): 22 s on one shared H100.", "rev-vdW-DF2 force constants of an adsorbate by finite differences in our DFT code, 2 runs (101 atoms): 446 to 453 s each on 16 vCPUs (AMD EPYC)."]}